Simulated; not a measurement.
{"formula": "Mg2FeRuAs2", "space_group": "C2/m", "property": "plasma frequency and Fermi velocity", "method": {"name": "r²SCAN", "program": "The DFT code and BoltzTraP2 26.3.1", "known_error": "In our tests on 28 metals, its plasma frequencies missed the measured ones by 13% in the median and were mostly too high, most of all in the magnets Fe and FeSn, at 1.7 and 2.6 times the measured."}, "notes": ["BoltzTraP2 interpolated the bands from 2164 irreducible k-points. The sums over the Fermi surface are at 300 K, without spin–orbit coupling. The plasma frequency is Drude's, unscreened. All electrons are taken to have one mean free path λ, which isn't calculated. Correlations that make electrons heavier are left out.", "These are the figures of the magnetic order that is given, and can change much with that order.", "The remaining notes are on the crystal's structure and ground state.", "r²SCAN puts the magnetic metals Cr, Fe and Co too low in energy beside many of their compounds, so one that has been made can seem unstable, most of all where that element is among its competing phases.", "r²SCAN can give a metal moments that are too large, or that the real one lacks, and can choose the wrong order."], "structure": {"cell": {"a": 13.655, "b": 5.805, "c": 5.489, "beta": 113.52}, "sites": [["Mg", "4i", 0.1546, 0, 0.4169], ["Mg", "4i", 0.3323, 0, 0.0896], ["Fe", "4g", 0, 0.2786, 0], ["Ru", "4h", 0, 0.2597, 0.5], ["As", "4i", 0.1155, 0, 0.879], ["As", "4i", 0.3674, 0, 0.6178]], "relaxed_in": "r²SCAN", "starting_structure": "a calculated one from the Alexandria database"}, "values": {"plasma_frequency_eV": 1.48, "rms_fermi_velocity_1e5_m_per_s": 1.73, "resistivity_times_mean_free_path_1e-16_ohm_m2": 42.1, "lowest_plasma_frequency_eV": 1.24, "highest_plasma_frequency_eV": 1.77, "resistivity_times_mean_free_path_along_best_axis_1e-16_ohm_m2": 31.7, "resistivity_times_mean_free_path_along_worst_axis_1e-16_ohm_m2": 57.5}, "ground_state": {"method": "r²SCAN", "program": "dft", "energy_above_hull_meV_per_atom": 147, "magnetic_order": "antiferromagnetic"}, "notes_on_the_results": {"notes": ["The plasma frequency is 1.77 eV at 12° from c, 1.40 along b and 1.24 at 12° from the normal to the bc plane, with a root mean square of 1.48. On their own k-mesh, these sums have 0.47 states per eV and atom at the Fermi level.", "The resistivity times λ is 31.7 × 10⁻¹⁶ Ω m² at 11° from c, 44.8 along b and 57.5 at 11° from the normal to the bc plane, with a harmonic mean of 42.1.", "The remaining notes are on the crystal's structure and ground state.", "The crystal's relaxation began in space group Ibam with 12 atoms in the primitive cell, and didn't keep that symmetry.", "Against the structure on which the magnetic orders were first compared, the lowest one's relaxation shifts atoms by up to 0.17 Å."]}, "run_times": {"this_property": ["r²SCAN single point with band energies, 12 runs (24 atoms, 252 k-points, spin-polarised): from 71 s (bands at 114 k-points) to 5.8 min (bands at 320 k-points) on 16 vCPUs, summing to 34 min.", "BoltzTraP2, band interpolation and Boltzmann transport, 4 runs (24 atoms, 14 bands): from 4 s (114 irreducible k-points) to 21 s (2,164 irreducible k-points) on 4 vCPUs (Intel Xeon), summing to 35 s.", "Together these used 9.0 vCPU-hours."]}}